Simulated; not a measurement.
{"series": "2 H at the O vacancy of amorphous InGaZn₄O₇ in a stack of amorphous Al₂O₃ on amorphous InGaZn₄O₇, by its depth at interface 1, amorphous InGaZn₄O₇ under amorphous Al₂O₃", "what_changes": "its depth, and with it the local bonds and strain, which differ from site to site", "about": "These values are gathered from the members' own records, and the series may have further members that aren't given here. A pair of members is compared in the methods that have both. The methods disagree on it if two put it in opposite orders, each by more than any stated margin, and it's otherwise too close to tell if one is within that margin. Signs are counted likewise. A percentage is null where the mean size is within the margin. Agreement between methods doesn't show that they're right.", "quantities": [{"quantity": "the binding energy against the free atoms or radicals, in eV, with the Fermi level at mid-gap in amorphous InGaZn₄O₇", "methods_and_checks": ["Plane-wave PAW DFT, with waves that fade out about a cutoff of 510 eV and end at 561, the one k-point (¼, ¼, ¼) and 0.01 eV of Gaussian smearing. The meta-GGA r²SCAN and the screened hybrid HSE06 each relaxed all the atoms, at a fixed lattice. The learned potential PET-MAD proposed the forms. Each defect is in its lowest held charge, and a group such as OH is whole unless a note says otherwise. A layer's band edges are calculated apart, in the same functional on a k-mesh, and lined up by the potential at its inner atoms. They are the bulk material's, and lack a thin layer's confinement, though a monolayer's are those of the lone sheet. A crystal's have r²SCAN's shift from spin–orbit coupling, which nothing else has, and a glass's lie in the tails of its bands. Against 10 measured activation energies of H₂'s reaction with dangling bonds and of the H's loss, with zero-point terms, HSE06 was 0.35 eV off on average (16% of their size). That missed our marks, but beat predicting no change between like cases. The others' mean misses were: HISS 0.36 eV (17%), r²SCAN 0.39 eV (18%). At the Si and Ge of a channel, its barriers counted from H₂ in the gas were on average 0.33 eV too low (21%), and its energies to free an H atom 0.48 eV too high (18%). Some of the measured barriers count from H₂ dissolved in the oxide, which could move that first error by 0.1 eV (6%) either way. Those are all in Si, SiGe, SiC or SiO₂, and no other material's, passivant's or step's energy was checked. r²SCAN's anharmonic X–H stretches were on average 2.6% from 12 measured ones, some of them on free surfaces. That failed our check, as it did no better between like cases than predicting no change. Against 10 measured levels of dangling bonds at Si and SiC under SiO₂, HSE06 was 0.58 eV off on average (28% of the gap). That failed our check, as it did no better between like cases than predicting no change. On Si its +1/0 levels were on average 0.31 eV too low (28%), and its 0/−1 levels 0.13 eV too high (12%). On SiC those of a C adatom over a second-layer C, which may not be the measured centre, were 2.01 eV too high (62%). Against 46 measured levels of main-group defects in bulk crystals, placed in the middle of such stacks' channels, HSE06 gave a value for 43, and was 0.13 eV off on average (7% of the gap). That missed our marks, but beat predicting no change between like cases. Against 24 measured levels of transition metals placed likewise, HSE06 was 0.18 eV off on average (13% of the gap). That passed our check. Against 9 measured levels in insulators, which are less surely assigned, HSE06 gave a value for 7, and was 0.54 eV off on average (8% of the insulator's calculated gap), mostly too low. That missed our marks, but beat predicting no change between like cases. Against 36 measured valence offsets at insulators, HSE06 was 0.73 eV off on average (36% of their size), mostly too low. That missed our marks, but beat predicting no change between like cases. HSE06's isotropic hyperfine couplings were a median of 22% from 9 measured ones. That missed our marks, but beat predicting no change between like cases."], "members": [{"member": "at a depth of -0.2 Å (O215, which was bonded to two Zn, one Al and one Ga)", "note": "At mid-gap HSE06 has the charge +2 when bare, and +4 with the passivant. In HSE06's charge +4 the passivant has left the vacancy's neighbours, and bonds only to O228 and O77. That charge's energies and levels are those of the open vacancy with the passivant beside it. Bare: In r²SCAN charge +2 lies 0.21 eV lower, by its relaxation alone, once the defect has moved to a site nearby, which isn't counted here. Bare: In r²SCAN charge +1 lies 0.44 eV lower, by its relaxation alone, once the defect has moved to a site nearby, which isn't counted here. With the passivant: In r²SCAN charge +4 lies 0.64 eV lower, by its relaxation alone, once the defect has moved to a site nearby, which isn't counted here.", "HSE06": 5.79, "HISS": 6.08, "r²SCAN": 5.52}, {"member": "at a depth of 1.0 Å (O248, which was bonded to two Ga, one Al and one Zn)", "note": "At mid-gap HSE06 has the charge +2 when bare, and +4 with the passivant. In HSE06's charge +4 the passivant has left the vacancy's neighbours, and bonds only to O143 and O77. That charge's energies and levels are those of the open vacancy with the passivant beside it. In HSE06's charge +3 the passivant has left the vacancy's neighbours, and bonds only to O112 and O77. That charge's energies and levels are those of the open vacancy with the passivant beside it. In HSE06's charge +2 the passivant has left the vacancy's neighbours, and bonds only to O112 and O77. That charge's energies and levels are those of the open vacancy with the passivant beside it. Bare: In charge 0 the atoms ended in different forms in HSE06 and r²SCAN, so part of their difference is one of structure. With the passivant: In charge +2 the atoms ended in different forms in HSE06 and r²SCAN, so part of their difference is one of structure.", "HSE06": 7.03, "HISS": 7.26, "r²SCAN": 6.41}, {"member": "at a depth of 2.2 Å (O123, which was bonded to four Zn)", "note": "At mid-gap HSE06 has the charge +2 when bare, and +4 with the passivant. In HSE06's charge +4 the passivant has left the vacancy's neighbours, and bonds only to O112 and O245. That charge's energies and levels are those of the open vacancy with the passivant beside it. With the passivant: In HSE06 these atoms have left their sites in the clean stack, by up to 2.0 Å: in charge +4, Zn61. The energies and levels of such a charge include that rearrangement. With the passivant: In charge +2 the atoms ended in different forms in HSE06 and r²SCAN, so part of their difference is one of structure.", "HSE06": 6.98, "HISS": 7.29, "r²SCAN": 6.38}, {"member": "at a depth of 6.4 Å (O90, which was bonded to two Zn, one Ga and one In)", "note": "At mid-gap HSE06 has the charge +2 when bare, and +4 with the passivant. In HSE06's charge +4 the passivant has left the vacancy's neighbours, and bonds only to O88 and O138. The stack's own O88 lies within 1.2 Å of the vacant site, so that charge's energies and levels aren't those of an open vacancy. In HSE06's charge +3 the passivant has left the vacancy's neighbours, and bonds only to O88 and O138. That charge's energies and levels are those of the open vacancy with the passivant beside it. In HSE06's charge +2 the passivant has left the vacancy's neighbours, and bonds only to O88 and O138. That charge's energies and levels are those of the open vacancy with the passivant beside it. Bare: In charge +2 and +1 the atoms ended in different forms in HSE06 and r²SCAN, so part of their difference is one of structure. With the passivant: In r²SCAN charge +2 lies 0.11 eV lower, by its relaxation alone, once the defect has moved to a site nearby, which isn't counted here. With the passivant: In HSE06 these atoms have left their sites in the clean stack, by up to 2.2 Å: in charge +4, +3 and +2, O88. The energies and levels of such a charge include that rearrangement."}]}, {"quantity": "the energy that passivation takes up, in eV, with atoms exchanged with their elements and the Fermi level at mid-gap in amorphous InGaZn₄O₇"}, {"quantity": "the level +4/+2 with the passivant, in eV over the valence edge of amorphous InGaZn₄O₇", "methods_and_checks": ["Plane-wave PAW DFT, with waves that fade out about a cutoff of 510 eV and end at 561, the one k-point (¼, ¼, ¼) and 0.01 eV of Gaussian smearing. The meta-GGA r²SCAN and the screened hybrid HSE06 each relaxed all the atoms, at a fixed lattice. The learned potential PET-MAD proposed the forms. Each defect is in its lowest held charge, and a group such as OH is whole unless a note says otherwise. A layer's band edges are calculated apart, in the same functional on a k-mesh, and lined up by the potential at its inner atoms. They are the bulk material's, and lack a thin layer's confinement, though a monolayer's are those of the lone sheet. A crystal's have r²SCAN's shift from spin–orbit coupling, which nothing else has, and a glass's lie in the tails of its bands. Against 10 measured activation energies of H₂'s reaction with dangling bonds and of the H's loss, with zero-point terms, HSE06 was 0.35 eV off on average (16% of their size). That missed our marks, but beat predicting no change between like cases. The others' mean misses were: HISS 0.36 eV (17%), r²SCAN 0.39 eV (18%). At the Si and Ge of a channel, its barriers counted from H₂ in the gas were on average 0.33 eV too low (21%), and its energies to free an H atom 0.48 eV too high (18%). Some of the measured barriers count from H₂ dissolved in the oxide, which could move that first error by 0.1 eV (6%) either way. Those are all in Si, SiGe, SiC or SiO₂, and no other material's, passivant's or step's energy was checked. r²SCAN's anharmonic X–H stretches were on average 2.6% from 12 measured ones, some of them on free surfaces. That failed our check, as it did no better between like cases than predicting no change. Against 10 measured levels of dangling bonds at Si and SiC under SiO₂, HSE06 was 0.58 eV off on average (28% of the gap). That failed our check, as it did no better between like cases than predicting no change. On Si its +1/0 levels were on average 0.31 eV too low (28%), and its 0/−1 levels 0.13 eV too high (12%). On SiC those of a C adatom over a second-layer C, which may not be the measured centre, were 2.01 eV too high (62%). Against 46 measured levels of main-group defects in bulk crystals, placed in the middle of such stacks' channels, HSE06 gave a value for 43, and was 0.13 eV off on average (7% of the gap). That missed our marks, but beat predicting no change between like cases. Against 24 measured levels of transition metals placed likewise, HSE06 was 0.18 eV off on average (13% of the gap). That passed our check. Against 9 measured levels in insulators, which are less surely assigned, HSE06 gave a value for 7, and was 0.54 eV off on average (8% of the insulator's calculated gap), mostly too low. That missed our marks, but beat predicting no change between like cases. Against 36 measured valence offsets at insulators, HSE06 was 0.73 eV off on average (36% of their size), mostly too low. That missed our marks, but beat predicting no change between like cases. HSE06's isotropic hyperfine couplings were a median of 22% from 9 measured ones. That missed our marks, but beat predicting no change between like cases."], "members": [{"member": "at a depth of -0.2 Å (O215, which was bonded to two Zn, one Al and one Ga)", "note": "In HSE06's charge +4 the passivant has left the vacancy's neighbours, and bonds only to O228 and O77. That charge's energies and levels are those of the open vacancy with the passivant beside it. Bare: In r²SCAN charge +2 lies 0.21 eV lower, by its relaxation alone, once the defect has moved to a site nearby, which isn't counted here. Bare: In r²SCAN charge +1 lies 0.44 eV lower, by its relaxation alone, once the defect has moved to a site nearby, which isn't counted here. With the passivant: In r²SCAN charge +4 lies 0.64 eV lower, by its relaxation alone, once the defect has moved to a site nearby, which isn't counted here.", "HSE06": 1.43, "HISS": 1.79, "TASK": 0.67, "r²SCAN": 0.49}, {"member": "at a depth of 1.0 Å (O248, which was bonded to two Ga, one Al and one Zn)", "note": "In HSE06's charge +4 the passivant has left the vacancy's neighbours, and bonds only to O143 and O77. That charge's energies and levels are those of the open vacancy with the passivant beside it. In HSE06's charge +3 the passivant has left the vacancy's neighbours, and bonds only to O112 and O77. That charge's energies and levels are those of the open vacancy with the passivant beside it. In HSE06's charge +2 the passivant has left the vacancy's neighbours, and bonds only to O112 and O77. That charge's energies and levels are those of the open vacancy with the passivant beside it. Bare: In charge 0 the atoms ended in different forms in HSE06 and r²SCAN, so part of their difference is one of structure. With the passivant: In charge +2 the atoms ended in different forms in HSE06 and r²SCAN, so part of their difference is one of structure.", "HSE06": 2.15, "HISS": 2.71, "TASK": 1.47, "r²SCAN": 1.27}, {"member": "at a depth of 2.2 Å (O123, which was bonded to four Zn)", "note": "In HSE06's charge +4 the passivant has left the vacancy's neighbours, and bonds only to O112 and O245. That charge's energies and levels are those of the open vacancy with the passivant beside it. With the passivant: In HSE06 these atoms have left their sites in the clean stack, by up to 2.0 Å: in charge +4, Zn61. The energies and levels of such a charge include that rearrangement. With the passivant: In charge +2 the atoms ended in different forms in HSE06 and r²SCAN, so part of their difference is one of structure.", "HSE06": 1.75, "HISS": 2.35, "TASK": 0.55, "r²SCAN": 0.77}, {"member": "at a depth of 6.4 Å (O90, which was bonded to two Zn, one Ga and one In)", "note": "In HSE06's charge +4 the passivant has left the vacancy's neighbours, and bonds only to O88 and O138. The stack's own O88 lies within 1.2 Å of the vacant site, so that charge's energies and levels aren't those of an open vacancy. In HSE06's charge +3 the passivant has left the vacancy's neighbours, and bonds only to O88 and O138. That charge's energies and levels are those of the open vacancy with the passivant beside it. In HSE06's charge +2 the passivant has left the vacancy's neighbours, and bonds only to O88 and O138. That charge's energies and levels are those of the open vacancy with the passivant beside it. Bare: In charge +2 and +1 the atoms ended in different forms in HSE06 and r²SCAN, so part of their difference is one of structure. With the passivant: In r²SCAN charge +2 lies 0.11 eV lower, by its relaxation alone, once the defect has moved to a site nearby, which isn't counted here. With the passivant: In HSE06 these atoms have left their sites in the clean stack, by up to 2.2 Å: in charge +4, +3 and +2, O88. The energies and levels of such a charge include that rearrangement."}]}, {"quantity": "the level +2/+1 with the passivant, in eV over the valence edge of amorphous InGaZn₄O₇", "methods_and_checks": ["Plane-wave PAW DFT, with waves that fade out about a cutoff of 510 eV and end at 561, the one k-point (¼, ¼, ¼) and 0.01 eV of Gaussian smearing. The meta-GGA r²SCAN and the screened hybrid HSE06 each relaxed all the atoms, at a fixed lattice. The learned potential PET-MAD proposed the forms. Each defect is in its lowest held charge, and a group such as OH is whole unless a note says otherwise. A layer's band edges are calculated apart, in the same functional on a k-mesh, and lined up by the potential at its inner atoms. They are the bulk material's, and lack a thin layer's confinement, though a monolayer's are those of the lone sheet. A crystal's have r²SCAN's shift from spin–orbit coupling, which nothing else has, and a glass's lie in the tails of its bands. Against 10 measured activation energies of H₂'s reaction with dangling bonds and of the H's loss, with zero-point terms, HSE06 was 0.35 eV off on average (16% of their size). That missed our marks, but beat predicting no change between like cases. The others' mean misses were: HISS 0.36 eV (17%), r²SCAN 0.39 eV (18%). At the Si and Ge of a channel, its barriers counted from H₂ in the gas were on average 0.33 eV too low (21%), and its energies to free an H atom 0.48 eV too high (18%). Some of the measured barriers count from H₂ dissolved in the oxide, which could move that first error by 0.1 eV (6%) either way. Those are all in Si, SiGe, SiC or SiO₂, and no other material's, passivant's or step's energy was checked. r²SCAN's anharmonic X–H stretches were on average 2.6% from 12 measured ones, some of them on free surfaces. That failed our check, as it did no better between like cases than predicting no change. Against 10 measured levels of dangling bonds at Si and SiC under SiO₂, HSE06 was 0.58 eV off on average (28% of the gap). That failed our check, as it did no better between like cases than predicting no change. On Si its +1/0 levels were on average 0.31 eV too low (28%), and its 0/−1 levels 0.13 eV too high (12%). On SiC those of a C adatom over a second-layer C, which may not be the measured centre, were 2.01 eV too high (62%). Against 46 measured levels of main-group defects in bulk crystals, placed in the middle of such stacks' channels, HSE06 gave a value for 43, and was 0.13 eV off on average (7% of the gap). That missed our marks, but beat predicting no change between like cases. Against 24 measured levels of transition metals placed likewise, HSE06 was 0.18 eV off on average (13% of the gap). That passed our check. Against 9 measured levels in insulators, which are less surely assigned, HSE06 gave a value for 7, and was 0.54 eV off on average (8% of the insulator's calculated gap), mostly too low. That missed our marks, but beat predicting no change between like cases. Against 36 measured valence offsets at insulators, HSE06 was 0.73 eV off on average (36% of their size), mostly too low. That missed our marks, but beat predicting no change between like cases. HSE06's isotropic hyperfine couplings were a median of 22% from 9 measured ones. That missed our marks, but beat predicting no change between like cases."], "members": [{"member": "at a depth of -0.2 Å (O215, which was bonded to two Zn, one Al and one Ga)", "note": "In HSE06 these two charges are never the lowest together. In HSE06's charge +4 the passivant has left the vacancy's neighbours, and bonds only to O228 and O77. That charge's energies and levels are those of the open vacancy with the passivant beside it. Bare: In r²SCAN charge +2 lies 0.21 eV lower, by its relaxation alone, once the defect has moved to a site nearby, which isn't counted here. Bare: In r²SCAN charge +1 lies 0.44 eV lower, by its relaxation alone, once the defect has moved to a site nearby, which isn't counted here. With the passivant: In r²SCAN charge +4 lies 0.64 eV lower, by its relaxation alone, once the defect has moved to a site nearby, which isn't counted here.", "HSE06": 5.01, "HISS": 5.86, "TASK": 3.87, "r²SCAN": 3.67}, {"member": "at a depth of 1.0 Å (O248, which was bonded to two Ga, one Al and one Zn)", "note": "In HSE06 these two charges are never the lowest together. In HSE06's charge +4 the passivant has left the vacancy's neighbours, and bonds only to O143 and O77. That charge's energies and levels are those of the open vacancy with the passivant beside it. In HSE06's charge +3 the passivant has left the vacancy's neighbours, and bonds only to O112 and O77. That charge's energies and levels are those of the open vacancy with the passivant beside it. In HSE06's charge +2 the passivant has left the vacancy's neighbours, and bonds only to O112 and O77. That charge's energies and levels are those of the open vacancy with the passivant beside it. Bare: In charge 0 the atoms ended in different forms in HSE06 and r²SCAN, so part of their difference is one of structure. With the passivant: In charge +2 the atoms ended in different forms in HSE06 and r²SCAN, so part of their difference is one of structure.", "HSE06": 5.02, "HISS": 5.57, "TASK": 3.65, "r²SCAN": 3.74}, {"member": "at a depth of 2.2 Å (O123, which was bonded to four Zn)", "note": "In HSE06 these two charges are never the lowest together. In HSE06's charge +4 the passivant has left the vacancy's neighbours, and bonds only to O112 and O245. That charge's energies and levels are those of the open vacancy with the passivant beside it. With the passivant: In HSE06 these atoms have left their sites in the clean stack, by up to 2.0 Å: in charge +4, Zn61. The energies and levels of such a charge include that rearrangement. With the passivant: In charge +2 the atoms ended in different forms in HSE06 and r²SCAN, so part of their difference is one of structure.", "HSE06": 4.21, "HISS": 4.72, "TASK": 3.43}, {"member": "at a depth of 6.4 Å (O90, which was bonded to two Zn, one Ga and one In)", "note": "In HSE06 these two charges are never the lowest together. In HSE06's charge +4 the passivant has left the vacancy's neighbours, and bonds only to O88 and O138. The stack's own O88 lies within 1.2 Å of the vacant site, so that charge's energies and levels aren't those of an open vacancy. In HSE06's charge +3 the passivant has left the vacancy's neighbours, and bonds only to O88 and O138. That charge's energies and levels are those of the open vacancy with the passivant beside it. In HSE06's charge +2 the passivant has left the vacancy's neighbours, and bonds only to O88 and O138. That charge's energies and levels are those of the open vacancy with the passivant beside it. Bare: In charge +2 and +1 the atoms ended in different forms in HSE06 and r²SCAN, so part of their difference is one of structure. With the passivant: In r²SCAN charge +2 lies 0.11 eV lower, by its relaxation alone, once the defect has moved to a site nearby, which isn't counted here. With the passivant: In HSE06 these atoms have left their sites in the clean stack, by up to 2.2 Å: in charge +4, +3 and +2, O88. The energies and levels of such a charge include that rearrangement.", "HSE06": 3.82, "HISS": 4.34, "r²SCAN": 2.68}]}, {"quantity": "the level +2/0 with the passivant, in eV over the valence edge of amorphous InGaZn₄O₇", "methods_and_checks": ["Plane-wave PAW DFT, with waves that fade out about a cutoff of 510 eV and end at 561, the one k-point (¼, ¼, ¼) and 0.01 eV of Gaussian smearing. The meta-GGA r²SCAN and the screened hybrid HSE06 each relaxed all the atoms, at a fixed lattice. The learned potential PET-MAD proposed the forms. Each defect is in its lowest held charge, and a group such as OH is whole unless a note says otherwise. A layer's band edges are calculated apart, in the same functional on a k-mesh, and lined up by the potential at its inner atoms. They are the bulk material's, and lack a thin layer's confinement, though a monolayer's are those of the lone sheet. A crystal's have r²SCAN's shift from spin–orbit coupling, which nothing else has, and a glass's lie in the tails of its bands. Against 10 measured activation energies of H₂'s reaction with dangling bonds and of the H's loss, with zero-point terms, HSE06 was 0.35 eV off on average (16% of their size). That missed our marks, but beat predicting no change between like cases. The others' mean misses were: HISS 0.36 eV (17%), r²SCAN 0.39 eV (18%). At the Si and Ge of a channel, its barriers counted from H₂ in the gas were on average 0.33 eV too low (21%), and its energies to free an H atom 0.48 eV too high (18%). Some of the measured barriers count from H₂ dissolved in the oxide, which could move that first error by 0.1 eV (6%) either way. Those are all in Si, SiGe, SiC or SiO₂, and no other material's, passivant's or step's energy was checked. r²SCAN's anharmonic X–H stretches were on average 2.6% from 12 measured ones, some of them on free surfaces. That failed our check, as it did no better between like cases than predicting no change. Against 10 measured levels of dangling bonds at Si and SiC under SiO₂, HSE06 was 0.58 eV off on average (28% of the gap). That failed our check, as it did no better between like cases than predicting no change. On Si its +1/0 levels were on average 0.31 eV too low (28%), and its 0/−1 levels 0.13 eV too high (12%). On SiC those of a C adatom over a second-layer C, which may not be the measured centre, were 2.01 eV too high (62%). Against 46 measured levels of main-group defects in bulk crystals, placed in the middle of such stacks' channels, HSE06 gave a value for 43, and was 0.13 eV off on average (7% of the gap). That missed our marks, but beat predicting no change between like cases. Against 24 measured levels of transition metals placed likewise, HSE06 was 0.18 eV off on average (13% of the gap). That passed our check. Against 9 measured levels in insulators, which are less surely assigned, HSE06 gave a value for 7, and was 0.54 eV off on average (8% of the insulator's calculated gap), mostly too low. That missed our marks, but beat predicting no change between like cases. Against 36 measured valence offsets at insulators, HSE06 was 0.73 eV off on average (36% of their size), mostly too low. That missed our marks, but beat predicting no change between like cases. HSE06's isotropic hyperfine couplings were a median of 22% from 9 measured ones. That missed our marks, but beat predicting no change between like cases."], "members": [{"member": "at a depth of -0.2 Å (O215, which was bonded to two Zn, one Al and one Ga)", "note": "In HSE06's charge +4 the passivant has left the vacancy's neighbours, and bonds only to O228 and O77. That charge's energies and levels are those of the open vacancy with the passivant beside it. Bare: In r²SCAN charge +2 lies 0.21 eV lower, by its relaxation alone, once the defect has moved to a site nearby, which isn't counted here. Bare: In r²SCAN charge +1 lies 0.44 eV lower, by its relaxation alone, once the defect has moved to a site nearby, which isn't counted here. With the passivant: In r²SCAN charge +4 lies 0.64 eV lower, by its relaxation alone, once the defect has moved to a site nearby, which isn't counted here.", "HSE06": 2.8, "HISS": 3.36, "TASK": 1.9, "r²SCAN": 1.88}, {"member": "at a depth of 1.0 Å (O248, which was bonded to two Ga, one Al and one Zn)", "note": "In HSE06's charge +4 the passivant has left the vacancy's neighbours, and bonds only to O143 and O77. That charge's energies and levels are those of the open vacancy with the passivant beside it. In HSE06's charge +3 the passivant has left the vacancy's neighbours, and bonds only to O112 and O77. That charge's energies and levels are those of the open vacancy with the passivant beside it. In HSE06's charge +2 the passivant has left the vacancy's neighbours, and bonds only to O112 and O77. That charge's energies and levels are those of the open vacancy with the passivant beside it. Bare: In charge 0 the atoms ended in different forms in HSE06 and r²SCAN, so part of their difference is one of structure. With the passivant: In charge +2 the atoms ended in different forms in HSE06 and r²SCAN, so part of their difference is one of structure.", "HSE06": 3.02, "HISS": 3.48, "TASK": 1.92, "r²SCAN": 2.0}, {"member": "at a depth of 2.2 Å (O123, which was bonded to four Zn)", "note": "In HSE06's charge +4 the passivant has left the vacancy's neighbours, and bonds only to O112 and O245. That charge's energies and levels are those of the open vacancy with the passivant beside it. With the passivant: In HSE06 these atoms have left their sites in the clean stack, by up to 2.0 Å: in charge +4, Zn61. The energies and levels of such a charge include that rearrangement. With the passivant: In charge +2 the atoms ended in different forms in HSE06 and r²SCAN, so part of their difference is one of structure.", "HISS": 2.91, "TASK": 1.59, "r²SCAN": 1.53}, {"member": "at a depth of 6.4 Å (O90, which was bonded to two Zn, one Ga and one In)", "note": "In HSE06's charge +4 the passivant has left the vacancy's neighbours, and bonds only to O88 and O138. The stack's own O88 lies within 1.2 Å of the vacant site, so that charge's energies and levels aren't those of an open vacancy. In HSE06's charge +3 the passivant has left the vacancy's neighbours, and bonds only to O88 and O138. That charge's energies and levels are those of the open vacancy with the passivant beside it. In HSE06's charge +2 the passivant has left the vacancy's neighbours, and bonds only to O88 and O138. That charge's energies and levels are those of the open vacancy with the passivant beside it. Bare: In charge +2 and +1 the atoms ended in different forms in HSE06 and r²SCAN, so part of their difference is one of structure. With the passivant: In r²SCAN charge +2 lies 0.11 eV lower, by its relaxation alone, once the defect has moved to a site nearby, which isn't counted here. With the passivant: In HSE06 these atoms have left their sites in the clean stack, by up to 2.2 Å: in charge +4, +3 and +2, O88. The energies and levels of such a charge include that rearrangement.", "HSE06": 2.84, "HISS": 3.33, "TASK": 1.95, "r²SCAN": 1.86}]}, {"quantity": "the level +1/0 with the passivant, in eV over the valence edge of amorphous InGaZn₄O₇", "methods_and_checks": ["Plane-wave PAW DFT, with waves that fade out about a cutoff of 510 eV and end at 561, the one k-point (¼, ¼, ¼) and 0.01 eV of Gaussian smearing. The meta-GGA r²SCAN and the screened hybrid HSE06 each relaxed all the atoms, at a fixed lattice. The learned potential PET-MAD proposed the forms. Each defect is in its lowest held charge, and a group such as OH is whole unless a note says otherwise. A layer's band edges are calculated apart, in the same functional on a k-mesh, and lined up by the potential at its inner atoms. They are the bulk material's, and lack a thin layer's confinement, though a monolayer's are those of the lone sheet. A crystal's have r²SCAN's shift from spin–orbit coupling, which nothing else has, and a glass's lie in the tails of its bands. Against 10 measured activation energies of H₂'s reaction with dangling bonds and of the H's loss, with zero-point terms, HSE06 was 0.35 eV off on average (16% of their size). That missed our marks, but beat predicting no change between like cases. The others' mean misses were: HISS 0.36 eV (17%), r²SCAN 0.39 eV (18%). At the Si and Ge of a channel, its barriers counted from H₂ in the gas were on average 0.33 eV too low (21%), and its energies to free an H atom 0.48 eV too high (18%). Some of the measured barriers count from H₂ dissolved in the oxide, which could move that first error by 0.1 eV (6%) either way. Those are all in Si, SiGe, SiC or SiO₂, and no other material's, passivant's or step's energy was checked. r²SCAN's anharmonic X–H stretches were on average 2.6% from 12 measured ones, some of them on free surfaces. That failed our check, as it did no better between like cases than predicting no change. Against 10 measured levels of dangling bonds at Si and SiC under SiO₂, HSE06 was 0.58 eV off on average (28% of the gap). That failed our check, as it did no better between like cases than predicting no change. On Si its +1/0 levels were on average 0.31 eV too low (28%), and its 0/−1 levels 0.13 eV too high (12%). On SiC those of a C adatom over a second-layer C, which may not be the measured centre, were 2.01 eV too high (62%). Against 46 measured levels of main-group defects in bulk crystals, placed in the middle of such stacks' channels, HSE06 gave a value for 43, and was 0.13 eV off on average (7% of the gap). That missed our marks, but beat predicting no change between like cases. Against 24 measured levels of transition metals placed likewise, HSE06 was 0.18 eV off on average (13% of the gap). That passed our check. Against 9 measured levels in insulators, which are less surely assigned, HSE06 gave a value for 7, and was 0.54 eV off on average (8% of the insulator's calculated gap), mostly too low. That missed our marks, but beat predicting no change between like cases. Against 36 measured valence offsets at insulators, HSE06 was 0.73 eV off on average (36% of their size), mostly too low. That missed our marks, but beat predicting no change between like cases. HSE06's isotropic hyperfine couplings were a median of 22% from 9 measured ones. That missed our marks, but beat predicting no change between like cases."], "members": [{"member": "at a depth of -0.2 Å (O215, which was bonded to two Zn, one Al and one Ga)", "note": "In HSE06 these two charges are never the lowest together. In HSE06's charge +4 the passivant has left the vacancy's neighbours, and bonds only to O228 and O77. That charge's energies and levels are those of the open vacancy with the passivant beside it. Bare: In r²SCAN charge +2 lies 0.21 eV lower, by its relaxation alone, once the defect has moved to a site nearby, which isn't counted here. Bare: In r²SCAN charge +1 lies 0.44 eV lower, by its relaxation alone, once the defect has moved to a site nearby, which isn't counted here. With the passivant: In r²SCAN charge +4 lies 0.64 eV lower, by its relaxation alone, once the defect has moved to a site nearby, which isn't counted here.", "HSE06": 0.59, "HISS": 0.86, "TASK": -0.06, "r²SCAN": 0.1}, {"member": "at a depth of 1.0 Å (O248, which was bonded to two Ga, one Al and one Zn)", "note": "In HSE06 these two charges are never the lowest together. In HSE06's charge +4 the passivant has left the vacancy's neighbours, and bonds only to O143 and O77. That charge's energies and levels are those of the open vacancy with the passivant beside it. In HSE06's charge +3 the passivant has left the vacancy's neighbours, and bonds only to O112 and O77. That charge's energies and levels are those of the open vacancy with the passivant beside it. In HSE06's charge +2 the passivant has left the vacancy's neighbours, and bonds only to O112 and O77. That charge's energies and levels are those of the open vacancy with the passivant beside it. Bare: In charge 0 the atoms ended in different forms in HSE06 and r²SCAN, so part of their difference is one of structure. With the passivant: In charge +2 the atoms ended in different forms in HSE06 and r²SCAN, so part of their difference is one of structure.", "HSE06": 1.03, "HISS": 1.39, "TASK": 0.2, "r²SCAN": 0.25}, {"member": "at a depth of 2.2 Å (O123, which was bonded to four Zn)", "note": "In HSE06 these two charges are never the lowest together. In HSE06's charge +4 the passivant has left the vacancy's neighbours, and bonds only to O112 and O245. That charge's energies and levels are those of the open vacancy with the passivant beside it. With the passivant: In HSE06 these atoms have left their sites in the clean stack, by up to 2.0 Å: in charge +4, Zn61. The energies and levels of such a charge include that rearrangement. With the passivant: In charge +2 the atoms ended in different forms in HSE06 and r²SCAN, so part of their difference is one of structure.", "HSE06": 0.72, "HISS": 1.11, "TASK": -0.25}, {"member": "at a depth of 6.4 Å (O90, which was bonded to two Zn, one Ga and one In)", "note": "In HSE06 these two charges are never the lowest together. In HSE06's charge +4 the passivant has left the vacancy's neighbours, and bonds only to O88 and O138. The stack's own O88 lies within 1.2 Å of the vacant site, so that charge's energies and levels aren't those of an open vacancy. In HSE06's charge +3 the passivant has left the vacancy's neighbours, and bonds only to O88 and O138. That charge's energies and levels are those of the open vacancy with the passivant beside it. In HSE06's charge +2 the passivant has left the vacancy's neighbours, and bonds only to O88 and O138. That charge's energies and levels are those of the open vacancy with the passivant beside it. Bare: In charge +2 and +1 the atoms ended in different forms in HSE06 and r²SCAN, so part of their difference is one of structure. With the passivant: In r²SCAN charge +2 lies 0.11 eV lower, by its relaxation alone, once the defect has moved to a site nearby, which isn't counted here. With the passivant: In HSE06 these atoms have left their sites in the clean stack, by up to 2.2 Å: in charge +4, +3 and +2, O88. The energies and levels of such a charge include that rearrangement.", "HSE06": 1.85, "HISS": 2.33, "TASK": 1.18, "r²SCAN": 1.04}], "agreement": {"margin": 0.05, "HISS against HSE06": {"on_each_member's_sign": {"agree": 4, "disagree": 0}, "on_each_pair's_order": {"agree": 6, "disagree": 0}, "mean_difference": 0.375, "mean_absolute_difference_as_percent_of_the_mean_size": 35.8, "mean_absolute_difference_in_changes_between_members_as_percent_of_their_mean_size": 16.1}, "TASK against HSE06": {"on_each_member's_sign": {"agree": 2, "disagree": 2}, "on_each_pair's_order": {"agree": 5, "disagree": 1}, "mean_difference": -0.78, "mean_absolute_difference_as_percent_of_the_mean_size": 74.5, "mean_absolute_difference_in_changes_between_members_as_percent_of_their_mean_size": 27.4}, "r²SCAN against HSE06": {"on_each_member's_sign": {"agree": 3, "disagree": 0}, "on_each_pair's_order": {"agree": 3, "disagree": 0}, "mean_difference": -0.693, "mean_absolute_difference_as_percent_of_the_mean_size": 59.9, "mean_absolute_difference_in_changes_between_members_as_percent_of_their_mean_size": 25.4}}}, {"quantity": "the level +4/+3 with the passivant, in eV over the valence edge of amorphous InGaZn₄O₇", "methods_and_checks": ["Plane-wave PAW DFT, with waves that fade out about a cutoff of 510 eV and end at 561, the one k-point (¼, ¼, ¼) and 0.01 eV of Gaussian smearing. The meta-GGA r²SCAN and the screened hybrid HSE06 each relaxed all the atoms, at a fixed lattice. The learned potential PET-MAD proposed the forms. Each defect is in its lowest held charge, and a group such as OH is whole unless a note says otherwise. A layer's band edges are calculated apart, in the same functional on a k-mesh, and lined up by the potential at its inner atoms. They are the bulk material's, and lack a thin layer's confinement, though a monolayer's are those of the lone sheet. A crystal's have r²SCAN's shift from spin–orbit coupling, which nothing else has, and a glass's lie in the tails of its bands. Against 10 measured activation energies of H₂'s reaction with dangling bonds and of the H's loss, with zero-point terms, HSE06 was 0.35 eV off on average (16% of their size). That missed our marks, but beat predicting no change between like cases. The others' mean misses were: HISS 0.36 eV (17%), r²SCAN 0.39 eV (18%). At the Si and Ge of a channel, its barriers counted from H₂ in the gas were on average 0.33 eV too low (21%), and its energies to free an H atom 0.48 eV too high (18%). Some of the measured barriers count from H₂ dissolved in the oxide, which could move that first error by 0.1 eV (6%) either way. Those are all in Si, SiGe, SiC or SiO₂, and no other material's, passivant's or step's energy was checked. r²SCAN's anharmonic X–H stretches were on average 2.6% from 12 measured ones, some of them on free surfaces. That failed our check, as it did no better between like cases than predicting no change. Against 10 measured levels of dangling bonds at Si and SiC under SiO₂, HSE06 was 0.58 eV off on average (28% of the gap). That failed our check, as it did no better between like cases than predicting no change. On Si its +1/0 levels were on average 0.31 eV too low (28%), and its 0/−1 levels 0.13 eV too high (12%). On SiC those of a C adatom over a second-layer C, which may not be the measured centre, were 2.01 eV too high (62%). Against 46 measured levels of main-group defects in bulk crystals, placed in the middle of such stacks' channels, HSE06 gave a value for 43, and was 0.13 eV off on average (7% of the gap). That missed our marks, but beat predicting no change between like cases. Against 24 measured levels of transition metals placed likewise, HSE06 was 0.18 eV off on average (13% of the gap). That passed our check. Against 9 measured levels in insulators, which are less surely assigned, HSE06 gave a value for 7, and was 0.54 eV off on average (8% of the insulator's calculated gap), mostly too low. That missed our marks, but beat predicting no change between like cases. Against 36 measured valence offsets at insulators, HSE06 was 0.73 eV off on average (36% of their size), mostly too low. That missed our marks, but beat predicting no change between like cases. HSE06's isotropic hyperfine couplings were a median of 22% from 9 measured ones. That missed our marks, but beat predicting no change between like cases."], "members": [{"member": "at a depth of 1.0 Å (O248, which was bonded to two Ga, one Al and one Zn)", "note": "In HSE06 these two charges are never the lowest together. In HSE06's charge +4 the passivant has left the vacancy's neighbours, and bonds only to O143 and O77. That charge's energies and levels are those of the open vacancy with the passivant beside it. In HSE06's charge +3 the passivant has left the vacancy's neighbours, and bonds only to O112 and O77. That charge's energies and levels are those of the open vacancy with the passivant beside it. In HSE06's charge +2 the passivant has left the vacancy's neighbours, and bonds only to O112 and O77. That charge's energies and levels are those of the open vacancy with the passivant beside it. Bare: In charge 0 the atoms ended in different forms in HSE06 and r²SCAN, so part of their difference is one of structure. With the passivant: In charge +2 the atoms ended in different forms in HSE06 and r²SCAN, so part of their difference is one of structure.", "HSE06": 2.8, "HISS": 3.41, "TASK": 2.16}, {"member": "at a depth of 6.4 Å (O90, which was bonded to two Zn, one Ga and one In)", "note": "In HSE06 these two charges are never the lowest together. In HSE06's charge +4 the passivant has left the vacancy's neighbours, and bonds only to O88 and O138. The stack's own O88 lies within 1.2 Å of the vacant site, so that charge's energies and levels aren't those of an open vacancy. In HSE06's charge +3 the passivant has left the vacancy's neighbours, and bonds only to O88 and O138. That charge's energies and levels are those of the open vacancy with the passivant beside it. In HSE06's charge +2 the passivant has left the vacancy's neighbours, and bonds only to O88 and O138. That charge's energies and levels are those of the open vacancy with the passivant beside it. Bare: In charge +2 and +1 the atoms ended in different forms in HSE06 and r²SCAN, so part of their difference is one of structure. With the passivant: In r²SCAN charge +2 lies 0.11 eV lower, by its relaxation alone, once the defect has moved to a site nearby, which isn't counted here. With the passivant: In HSE06 these atoms have left their sites in the clean stack, by up to 2.2 Å: in charge +4, +3 and +2, O88. The energies and levels of such a charge include that rearrangement."}]}, {"quantity": "the level +3/+2 with the passivant, in eV over the valence edge of amorphous InGaZn₄O₇", "methods_and_checks": ["Plane-wave PAW DFT, with waves that fade out about a cutoff of 510 eV and end at 561, the one k-point (¼, ¼, ¼) and 0.01 eV of Gaussian smearing. The meta-GGA r²SCAN and the screened hybrid HSE06 each relaxed all the atoms, at a fixed lattice. The learned potential PET-MAD proposed the forms. Each defect is in its lowest held charge, and a group such as OH is whole unless a note says otherwise. A layer's band edges are calculated apart, in the same functional on a k-mesh, and lined up by the potential at its inner atoms. They are the bulk material's, and lack a thin layer's confinement, though a monolayer's are those of the lone sheet. A crystal's have r²SCAN's shift from spin–orbit coupling, which nothing else has, and a glass's lie in the tails of its bands. Against 10 measured activation energies of H₂'s reaction with dangling bonds and of the H's loss, with zero-point terms, HSE06 was 0.35 eV off on average (16% of their size). That missed our marks, but beat predicting no change between like cases. The others' mean misses were: HISS 0.36 eV (17%), r²SCAN 0.39 eV (18%). At the Si and Ge of a channel, its barriers counted from H₂ in the gas were on average 0.33 eV too low (21%), and its energies to free an H atom 0.48 eV too high (18%). Some of the measured barriers count from H₂ dissolved in the oxide, which could move that first error by 0.1 eV (6%) either way. Those are all in Si, SiGe, SiC or SiO₂, and no other material's, passivant's or step's energy was checked. r²SCAN's anharmonic X–H stretches were on average 2.6% from 12 measured ones, some of them on free surfaces. That failed our check, as it did no better between like cases than predicting no change. Against 10 measured levels of dangling bonds at Si and SiC under SiO₂, HSE06 was 0.58 eV off on average (28% of the gap). That failed our check, as it did no better between like cases than predicting no change. On Si its +1/0 levels were on average 0.31 eV too low (28%), and its 0/−1 levels 0.13 eV too high (12%). On SiC those of a C adatom over a second-layer C, which may not be the measured centre, were 2.01 eV too high (62%). Against 46 measured levels of main-group defects in bulk crystals, placed in the middle of such stacks' channels, HSE06 gave a value for 43, and was 0.13 eV off on average (7% of the gap). That missed our marks, but beat predicting no change between like cases. Against 24 measured levels of transition metals placed likewise, HSE06 was 0.18 eV off on average (13% of the gap). That passed our check. Against 9 measured levels in insulators, which are less surely assigned, HSE06 gave a value for 7, and was 0.54 eV off on average (8% of the insulator's calculated gap), mostly too low. That missed our marks, but beat predicting no change between like cases. Against 36 measured valence offsets at insulators, HSE06 was 0.73 eV off on average (36% of their size), mostly too low. That missed our marks, but beat predicting no change between like cases. HSE06's isotropic hyperfine couplings were a median of 22% from 9 measured ones. That missed our marks, but beat predicting no change between like cases."], "members": [{"member": "at a depth of 1.0 Å (O248, which was bonded to two Ga, one Al and one Zn)", "note": "In HSE06 these two charges are never the lowest together. In HSE06's charge +4 the passivant has left the vacancy's neighbours, and bonds only to O143 and O77. That charge's energies and levels are those of the open vacancy with the passivant beside it. In HSE06's charge +3 the passivant has left the vacancy's neighbours, and bonds only to O112 and O77. That charge's energies and levels are those of the open vacancy with the passivant beside it. In HSE06's charge +2 the passivant has left the vacancy's neighbours, and bonds only to O112 and O77. That charge's energies and levels are those of the open vacancy with the passivant beside it. Bare: In charge 0 the atoms ended in different forms in HSE06 and r²SCAN, so part of their difference is one of structure. With the passivant: In charge +2 the atoms ended in different forms in HSE06 and r²SCAN, so part of their difference is one of structure.", "HSE06": 1.5, "TASK": 0.78}, {"member": "at a depth of 6.4 Å (O90, which was bonded to two Zn, one Ga and one In)", "note": "In HSE06 these two charges are never the lowest together. In HSE06's charge +4 the passivant has left the vacancy's neighbours, and bonds only to O88 and O138. The stack's own O88 lies within 1.2 Å of the vacant site, so that charge's energies and levels aren't those of an open vacancy. In HSE06's charge +3 the passivant has left the vacancy's neighbours, and bonds only to O88 and O138. That charge's energies and levels are those of the open vacancy with the passivant beside it. In HSE06's charge +2 the passivant has left the vacancy's neighbours, and bonds only to O88 and O138. That charge's energies and levels are those of the open vacancy with the passivant beside it. Bare: In charge +2 and +1 the atoms ended in different forms in HSE06 and r²SCAN, so part of their difference is one of structure. With the passivant: In r²SCAN charge +2 lies 0.11 eV lower, by its relaxation alone, once the defect has moved to a site nearby, which isn't counted here. With the passivant: In HSE06 these atoms have left their sites in the clean stack, by up to 2.2 Å: in charge +4, +3 and +2, O88. The energies and levels of such a charge include that rearrangement.", "HSE06": 1.22, "HISS": 1.7, "TASK": 0.48, "r²SCAN": 0.44}]}]}